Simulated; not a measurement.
{"formula": "OsSi", "space_group": "P2_13", "property": "Pockels effect", "method": {"name": "r²SCAN perturbation theory for χ⁽²⁾, the Raman tensors, the Born charges and the vibrations at Γ, in a clamped cell at 0 K and at low optical frequency", "program": "The DFT code, with our own scripts for combining those by Veithen, Gonze and Ghosez's formula", "known_error": "The error of these figures isn't known, since our tests against measurement counted no such run."}, "notes": ["A direction in square brackets is a lattice vector's.", "If spin–orbit coupling, which this response leaves out, makes the real gap narrower than r²SCAN's is without it, the electrons' response is probably larger, and if it closes or inverts the gap these values don't hold.", "The remaining notes are on the crystal's structure and ground state.", "In an intermetallic compound, boride, carbide or silicide of a transition metal, the gap in r²SCAN can be too wide as well as too narrow.", "With spin–orbit coupling a gap in r²SCAN is usually too narrow, so it needn't be nearer the real one than the gap without."], "caution": "Some of these results are doubtful; see the notes after them.", "structure": {"cell": {"a": 4.758}, "sites": [["Os", "4a", 0.1264, 0.1264, 0.1264], ["Si", "4a", 0.4145, 0.4145, 0.4145]], "relaxed_in": "r²SCAN", "starting_structure": "a measured one from the Crystallography Open Database"}, "values": {"largest_r_pm_per_V": null, "largest_n3r_pm_per_V": null, "largest_n3r_over_the_permittivity_along_the_field_pm_per_V": null}, "ground_state": {"method": "r²SCAN", "program": "dft", "energy_above_hull_meV_per_atom": 0, "magnetic_order": "none"}, "notes_on_the_results": {"notes": ["This run failed a check, so its figures are only in these notes, as calculated, and aren't given as values. In r²SCAN the least direct gap is only 0.67 eV, under our limit of 0.7 eV, below which a response of third order depends strongly on the gap, and may not be converged.", "The electrons' response keeps r²SCAN's own gap, which is about 0.7 eV on its k-mesh, though a mesh can miss the band edges. The cell is clamped, as above its acoustic resonances, so the part that a piezoelectric strain adds is left out.", "r in pm/V, with its electrons' and its ions' parts in brackets, and x, y and z along a, b and c: r₄₁ = −3.79 (−3.79, 0.00), and symmetry gives the rest.", "The largest coefficient for any polarisation of the light and direction of the field is 4.37 pm/V, for light polarised along [111] and a field along [111]. The clamped permittivity along that field is 33.0.", "Of that coefficient, taken as positive, the electrons give +4.38 pm/V and the ions 0.00. The ions' largest parts come from the vibrations at 306 cm⁻¹ (−0.23 pm/V, with its kinetic energy 84% on Si and 16% on Os), 160 cm⁻¹ (+0.16 pm/V, with 90% on Os) and 478 cm⁻¹ (+0.10 pm/V, with 95% on Si).", "The electrons' refractive index n at low frequency is 4.583. A field E changes the refractive index n by −n³rE/2.", "The product n³r reaches 421 pm/V, for about the same light and field as r.", "The ratio of n³r to the clamped permittivity along the field reaches 12.7 pm/V, for about the same light and field as r."]}, "run_times": {"this_property": ["r²SCAN DFPT Raman tensors and χ⁽²⁾ with their ground state (8 atoms, 5×5×5 k-mesh, 11×11×11 k-mesh for the density and further k-points of its own for the field's response): 2.3 min on 16 vCPUs (Intel Xeon).", "r²SCAN DFPT Γ-point phonons, permittivity and Born charges with their ground state (8 atoms, 432 k-points, further k-points of its own for the field's response): 28 s on 16 vCPUs (AMD EPYC).", "Together these used 44 vCPU-minutes."]}}